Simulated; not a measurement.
{"formula": "YPd2Ga", "space_group": "Pnma", "property": "orbital make-up of the electronic states", "method": {"name": "r²SCAN, with Löwdin's projections of the states", "program": "our DFT code", "known_error": "In our tests on 61 crystals, our DFT code and VASP agreed within 0.05 eV on a centre and 1 point on a share nine times in ten, but another choice of orbitals often changes a share by 10 to 60% of itself, and typically moves a centre by 0.1 eV, or by 0.3 for an early metal's d and 0.7 for a metal's p."}, "notes": ["Our DFT code projects the states on free atoms' orbitals, made orthogonal by Löwdin's method, and our own script averages over energy, so counts and shares are approximate.", "A shell's centre is the mean energy of the middle 80% of its filled states, over all its element's atoms, and its marks are the means around their 10% and 90% points. Its count includes its share of the bonds, so a formally empty shell has one too.", "Energies are from the Fermi level, and states are counted down to −12 eV, or −17 for Y 4d, Ga 4s and Ga 4p. A shell may have gaps between its marks, so its centre is a mean and needn't be a level. Weight in a distant band can pull a mark far out, and the centre too.", "Densities of states are of both spins, and are converged to about 5%, except beside narrow peaks and in dips. Those at the Fermi level are averaged over about 0.1 eV, so beside a steep edge they take in its tail.", "The rest of the states lies in shells that aren't named, such as most elements' outer s, or in no orbital, as between the atoms. Most metals' empty p shells aren't projected on, so their neighbours' counts and shares take in part of that weight.", "The d shell of Y is wide enough to take in part of the neighbours' states, so its weight in the filled states and at the Fermi level can be too high."], "structure": {"cell": {"a": 7.377, "b": 7.095, "c": 5.565}, "sites": [["Y", "4c", 0.0303, 0.25, 0.1434], ["Pd", "8d", 0.181, 0.0522, 0.5908], ["Ga", "4c", 0.3827, 0.25, 0.8582]], "relaxed_in": "r²SCAN", "starting_structure": "a calculated one from the Materials Project"}, "values": {"filled_shells": {"Y 4d": {"electrons_per_atom": 1.9, "centre_eV": -2.5, "lower_mark_eV": -5.9, "upper_mark_eV": -0.3}, "Pd 4d": {"electrons_per_atom": 9.3, "centre_eV": -3.26, "lower_mark_eV": -4.6, "upper_mark_eV": -1.9}, "Ga 4s": {"electrons_per_atom": 1.2, "centre_eV": -6.95, "lower_mark_eV": -8.3, "upper_mark_eV": -1.9}, "Ga 4p": {"electrons_per_atom": 2.3, "centre_eV": -2.89, "lower_mark_eV": -5.0, "upper_mark_eV": -0.4}}, "states_at_the_fermi_level_per_eV_per_atom": 0.57, "mean_states_per_eV_per_atom_in_ranges_from_the_fermi_level": {"−1.5 to 0 eV": 0.46, "−0.3 to 0 eV": 0.55, "0 to 0.3 eV": 0.47, "0 to 1.5 eV": 0.46}, "shares_at_the_fermi_level_percent": {"Y 4d": 35, "Ga 4p": 29, "Pd 4d": 19, "Ga 4s": 3, "the rest": 14}, "states_at_the_fermi_level_per_eV_per_atom_of_its_element": {"Y 4d": 0.79, "Pd 4d": 0.22, "Ga 4s": 0.067, "Ga 4p": 0.66}}, "ground_state": {"method": "r²SCAN", "program": "our DFT code", "energy_above_hull_meV_per_atom": 0, "magnetic_order": "none"}, "notes_on_the_results": {"notes": ["Within 1.5 eV of the Fermi level the density of states, per eV and atom and averaged over about 0.1 eV, is highest (0.60) at the lower end of that range. Within 1.5 eV of the Fermi level it is lowest (0.32) at +0.60 eV."]}, "run_times": {"this_property": ["Our DFT code, r²SCAN single point with density of states (16 atoms, 175 k-points, 1,080-point k-mesh for the density of states): 45 s on 16 vCPUs (AMD EPYC)."]}}